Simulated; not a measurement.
{"formula": "HfNbMn", "space_group": "Imma", "property": "electric field gradients and quadrupole couplings", "method": {"name": "r²SCAN", "program": "dft", "known_error": "In our tests on 74 crystals, none a known magnet or with a U, 83 quadrupole couplings lay typically 10% from the measured ones, but small ones can be far off, and in four salts with nearly degenerate d orbitals Fe's Mössbauer splittings were mostly 1.6 to 3 times too large."}, "notes": ["The gradients are for atoms at rest. Vzz is the tensor's principal value of largest size. A coupling is the size of eQVzz/h, for the isotope's tabulated quadrupole moment Q (Stone, IAEA, INDC(NDS)-0833, 2021).", "Spin–orbit coupling is left out, which can move the gradients at and beside Hf. In our tests it moved some heavy elements' by next to nothing, and Bi's in Bi₂Se₃ by over half.", "The gradients are those of the magnetic state, whose order, uneven filling of the orbitals or slight distortion can give a site a gradient or an asymmetry that the structure's symmetry forbids. Where it makes a site's atoms differ, the largest is given. An NQR line leaves out the hyperfine field of that order, which would split it.", "The remaining notes are on the crystal's structure and ground state.", "r²SCAN can give a metal moments that are too large, or that the real one lacks, and can choose the wrong order."], "caution": "Some of these results are doubtful; see the notes after them.", "structure": {"cell": {"a": 5.249, "b": 5.33, "c": 7.629}, "sites": [["Hf", "4e", 0, 0.25, 0.6236], ["Nb", "4a", 0, 0, 0], ["Mn", "4c", 0.25, 0.25, 0.25]], "relaxed_in": "r²SCAN", "starting_structure": "a calculated one from the Alexandria database"}, "values": {"sites": {"Hf": {"Vzz_1e21_V_per_m2": -4.56, "asymmetry": 0.76, "isotope": "177Hf", "quadrupole_coupling_size_MHz": 372, "highest_NQR_line_MHz": 74.8}, "Nb": {"Vzz_1e21_V_per_m2": 7.59, "asymmetry": 0.48, "Vzz_axis": "towards a neighbouring Nb", "isotope": "93Nb", "quadrupole_coupling_size_MHz": 58.7, "highest_NQR_line_MHz": 9.6}, "Mn": {"Vzz_1e21_V_per_m2": 1.62, "asymmetry": 0.52, "isotope": "55Mn", "quadrupole_coupling_size_MHz": 12.9, "highest_NQR_line_MHz": 3.7}}}, "ground_state": {"method": "r²SCAN", "program": "dft", "energy_above_hull_meV_per_atom": 50, "magnetic_order": "antiferromagnetic"}, "notes_on_the_results": {"notes": ["By Löwdin's projections, Nb's d orbitals hold 4.61 electrons, and dxy + dx²−y² − (dxz + dyz)/2 − dz² is −0.14, with z along the axis of Vzz. These counts move charge from anions to cations, so they compare only between sites with like neighbours, and to about 0.03 electron. A positive imbalance makes Vzz more positive, but uneven p orbitals, which aren't counted, often outweigh it.", "At Hf and Mn, a coarser mesh of k-points may change the gradient by up to a quarter, or by 0.04 × 10²¹ V/m² where it is small."]}, "run_times": {"this_property": ["r²SCAN single point with electric field gradients, 2 runs (12 atoms, spin-polarised): 25 s (420 k-points) and 42 s (864 k-points) on 16 vCPUs (AMD EPYC).", "r²SCAN single point (12 atoms, 420 k-points, spin-polarised): 33 s on 16 vCPUs (AMD EPYC).", "Together these used 27 vCPU-minutes."]}}